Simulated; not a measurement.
{"formula": "NiPd2Pt2", "space_group": "R-3m", "property": "Bader charges", "method": {"name": "r²SCAN, with Bader's analysis of the density", "program": "our DFT code", "known_error": "In our tests on over 100 crystals, our DFT code's and VASP's mean charges of an element differed by 0.01 e in the median, and by about 0.3 e at most, in perchlorates, where our DFT code's match a calculation with all the electrons."}, "notes": ["A Bader charge is not an oxidation state: in a salt it's usually smaller, and in an alloy it also counts how the atoms share the space.", "Our own script averages the atoms' charges, and gives any maximum of the density on a bond between two like atoms of a non-metal or metalloid to those atoms.", "Electrons between the atoms, as in an electride, count as an atom's unless the density has a maximum there.", "The values leave out spin–orbit coupling.", "The remaining notes are on the crystal's structure and ground state.", "r²SCAN can give a metal moments that are too large, or that the real one lacks, and can choose the wrong order."], "caution": "The crystal's structure or ground state is in some doubt; see the notes after the results.", "values": {"mean_charges_e": {"Ni": 0.49, "Pd": 0.02, "Pt": -0.26}, "mean_basin_volumes_Å3": {"Ni": 10.3, "Pd": 14.7, "Pt": 16.2}}, "structure": {"cell": {"a": 2.739, "c": 33.359}, "sites": [["Ni", "3a", 0, 0, 0], ["Pd", "6c", 0, 0, 0.1324], ["Pt", "6c", 0, 0, 0.395]], "relaxed_in": "r²SCAN", "starting_structure": "a calculated one from the Alexandria database"}, "ground_state": {"method": "r²SCAN", "program": "our DFT code", "energy_above_hull_meV_per_atom": 10, "magnetic_order": "ferromagnetic"}, "notes_on_the_results": {"notes": ["The remaining notes are on the crystal's structure and ground state.", "Another structure of this formula, one built by analogy with a form of CoPd₂Pt₂, in space group I4/mmm, lies 10 meV per atom below the crystal."]}, "run_times": {"this_property": ["Our DFT code, r²SCAN single point with Bader charges (5 atoms, 1,600 k-points, spin-polarised): 57 s on 4 vCPUs (AMD EPYC)."]}}